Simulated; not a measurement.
{"formula": "Sr2CaWO6", "space_group": "Pmmn", "property": "Bader charges", "method": {"name": "r²SCAN, with Bader's analysis of the density", "program": "our DFT code", "known_error": "In our tests on over 100 crystals, our DFT code's and VASP's mean charges of an element differed by 0.01 e in the median, and by about 0.3 e at most, in perchlorates, where our DFT code's match a calculation with all the electrons."}, "notes": ["Sites are numbered by element in the order of the structure's list, and are given only where an element's atoms differ by 0.05 e or more.", "A Bader charge is not an oxidation state: in a salt it's usually smaller, and in an alloy it also counts how the atoms share the space.", "Our own script averages the atoms' charges, and gives any maximum of the density on a bond between two like atoms of a non-metal or metalloid to those atoms.", "The values leave out spin–orbit coupling.", "The remaining notes are on the crystal's structure and ground state.", "A real form can lie above another if it is made at high pressure or temperature. DFT can also misrank two forms, as r²SCAN puts rutile above anatase, and hcp Co above bcc.", "In a wide-gap oxide of Ti, V, Nb, Ta, Mo or W, the gap in r²SCAN is typically 0 to 15% below the measured edge of absorption, by our tests."], "values": {"mean_charges_e": {"Sr": 1.66, "Ca": 1.56, "W": 3.16, "O": -1.34}, "charges_of_unlike_sites_e": {"O1": -1.34, "O2": -1.31, "O3": -1.37}, "mean_basin_volumes_Å3": {"Sr": 17.8, "Ca": 10.6, "W": 8.4, "O": 14.7}}, "structure": {"origin_choice": 2, "cell": {"a": 5.78, "b": 8.243, "c": 5.98}, "sites": [["Sr", "4e", 0.25, 0.0115, 0.2105], ["Ca", "2a", 0.25, 0.25, 0.731], ["W", "2b", 0.25, 0.75, 0.7589], ["O", "4e", 0.25, 0.5186, 0.7777], ["O", "4f", 0.5089, 0.25, 0.4519], ["O", "4f", 0.5191, 0.25, 0.0019]], "relaxed_in": "r²SCAN", "starting_structure": "a calculated one from the Materials Project"}, "ground_state": {"method": "r²SCAN", "program": "our DFT code", "energy_above_hull_meV_per_atom": 65, "magnetic_order": "none"}, "notes_on_the_results": {"notes": ["The remaining notes are on the crystal's structure and ground state.", "The crystal's relaxation began in space group Pmm2 with 20 atoms in the primitive cell, and ended within 0.03 Å of the higher symmetry of space group Pmmn.", "The crystal lies 65 meV per atom above another structure of this formula, a measured one (COD 2104688) in space group P2_1/c."]}, "run_times": {"this_property": ["Our DFT code, r²SCAN single point with Bader charges (20 atoms, 150 k-points): 38 s on 4 vCPUs (AMD EPYC)."]}}